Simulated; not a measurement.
{"formula": "Li2CeF6", "space_group": "P-31m", "property": "Bader charges", "method": {"name": "r²SCAN, with Bader's analysis of the density", "program": "our DFT code", "known_error": "In our tests on over 100 crystals, our DFT code's and VASP's mean charges of an element differed by 0.01 e in the median, and by about 0.3 e at most, in perchlorates, where our DFT code's match a calculation with all the electrons."}, "notes": ["A Bader charge is not an oxidation state: in a salt it's usually smaller, and in an alloy it also counts how the atoms share the space.", "Our own script averages the atoms' charges, and gives any maximum of the density on a bond between two like atoms of a non-metal or metalloid to those atoms.", "The remaining notes are on the crystal's structure and ground state.", "The gap of a halide in r²SCAN is typically 25 to 35% too narrow, by our tests."], "structure": {"cell": {"a": 5.039, "c": 4.873}, "sites": [["Li", "2c", "1/3", "2/3", 0], ["Ce", "1b", 0, 0, 0.5], ["F", "6k", 0.3463, 0, 0.2326]], "relaxed_in": "r²SCAN", "starting_structure": "a calculated one, made by putting other elements into a structure from the Materials Project or the Crystallography Open Database and relaxing it with the learned potential PET-OMat"}, "values": {"mean_charges_e": {"Li": 0.92, "Ce": 2.67, "F": -0.75}, "mean_basin_volumes_Å3": {"Li": 2.8, "Ce": 15.5, "F": 14.3}}, "ground_state": {"method": "r²SCAN", "program": "our DFT code", "energy_above_hull_meV_per_atom": 3, "magnetic_order": "none"}, "run_times": {"this_property": ["Our DFT code, r²SCAN single point with Bader charges (9 atoms, 8×8×8 k-mesh): 8 s on 4 vCPUs (AMD EPYC)."]}}